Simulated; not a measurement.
{"formula": "SrSi7P10", "space_group": "P1", "property": "surface energy and band edges", "of": {"face": "(1 2 -1)", "terminations": ["2 P, with SrP3 (out of SrP8) at 0.17 Å, 4 Si (out of 6 Si) at 0.89 Å and Si at 1.06 Å beneath it as cut", "2 Si (out of 6 Si), with 5 P (out of SrP8) at 0.62 Å and Si at 2.70 Å beneath it as cut"]}, "method": {"name": "r²SCAN on a slab", "program": "dft"}, "notes": ["The cut isn't flat, but goes round some atoms.", "The cut breaks 9.6 Sr–P (3.36 to 3.77 Å) and 5.6 Si–P (2.26 to 2.30 Å) bonds per nm², for the two new faces together.", "The slab's two sides differ, so its energy and stress are their means, and any pair of numbers is in the order of the terminations.", "The slab is bare and stoichiometric. A learned potential (PET-OMat) chose its cut."], "caution": "Some of these results are doubtful; see the notes after them.", "values": {"mean_surface_energy_J_per_m2": null, "ionisation_energy_eV": null, "electron_affinity_eV": null}, "structure": {"cell": {"a": 6.185, "b": 8.095, "c": 8.193, "alpha": 106.77, "beta": 99.14, "gamma": 105.19}, "sites": [["Sr", "1a", -0.0001, 0.0031, 0.0009], ["Si", "1a", 0.0431, 0.8233, 0.4481], ["Si", "1a", 0.2342, 0.5837, 0.0865], ["Si", "1a", 0.4197, 0.2963, 0.7406], ["Si", "1a", 0.4875, 0.6384, 0.5226], ["Si", "1a", 0.5702, 0.0096, 0.363], ["Si", "1a", 0.6662, 0.3803, 0.1713], ["Si", "1a", 0.9501, 0.4617, 0.6196], ["P", "1a", 0.1027, 0.3513, 0.8182], ["P", "1a", 0.2136, 0.7252, 0.6468], ["P", "1a", 0.28, 0.092, 0.4569], ["P", "1a", 0.3508, 0.4269, 0.2509], ["P", "1a", 0.443, 0.8462, 0.081], ["P", "1a", 0.5452, 0.1608, 0.9139], ["P", "1a", 0.6722, 0.5546, 0.7285], ["P", "1a", 0.7579, 0.9046, 0.5586], ["P", "1a", 0.8392, 0.2518, 0.3473], ["P", "1a", 0.9161, 0.6389, 0.1644]], "relaxed_in": "r²SCAN", "starting_structure": "a calculated one from the Open Quantum Materials Database", "slab": {"atoms": 108, "thickness_A": 17.6, "surface_cell": {"a": 9.45, "b": 13.23, "gamma": 88.4}}}, "ground_state": {"method": "r²SCAN", "program": "dft", "energy_above_hull_meV_per_atom": 0, "magnetic_order": "none"}, "notes_on_the_results": {"notes": ["As cut, the slab has an electric field inside, from a polar cut or from charge that passes between its sides, and it wasn't relaxed. Another termination of this face needn't have one. Such a field tilts a slab's levels, and makes its energy depend on its thickness. So its figures are unreliable, and none is given as a value.", "The remaining notes are on the crystal's structure and ground state.", "At its size, the gap in r²SCAN is typically 20 to 40% too narrow, by our tests, and can be under half the real one."], "on_the_method": {"known_error": "None applies, since it gives no value."}}, "run_times": {"this_property": ["The learned potential PET-OMat, first guess at the structure, which DFT may not use (18 atoms): 8 s on 4 vCPUs (Intel Xeon).", "The learned potential PET-OMat, screening and relaxations of candidate slabs, 5 runs (at most 128 atoms): from 73 s (1 face) to 13 min (20 faces) on 16 vCPUs, summing to 19 min.", "r²SCAN single point, 32 runs: from 9 s (18 atoms, 54 k-points) to 6.2 min (108 atoms, 27 k-points, cell with vacuum) on 16 vCPUs (AMD EPYC), summing to 66 min.", "r²SCAN single point (18 atoms, 36 k-points): 25 s on 4 vCPUs (AMD EPYC).", "r²SCAN relaxation in a fixed cell, 3 runs (cell with vacuum): from 47 s (72 atoms, 4 k-points, 9 steps) to 3.9 min (108 atoms, 15 k-points, 8 steps) on 16 vCPUs (AMD EPYC), summing to 6.8 min.", "HSE06 single point with band energies (18 atoms, 45 k-points, bands at 5 k-points): 31 s on 32 vCPUs (AMD EPYC).", "r²SCAN single point with band energies (18 atoms, 45 k-points, bands at 1 k-point): 8 s on 16 vCPUs (AMD EPYC).", "r²SCAN single point with band energies (18 atoms, 36 k-points, bands at 1 k-point): 25 s on 4 vCPUs (AMD EPYC).", "HSE06 single point (72 atoms, 6 k-points, cell with vacuum): 47 min on 16 vCPUs (AMD EPYC).", "Together these used 37 vCPU-hours.", "These runs were for 8 cuts of its faces together."]}}